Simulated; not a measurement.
{"formula": "C4H10Bi", "space_group": "P2_1/c", "property": "band gap under pressure", "method": {"name": "r²SCAN+rVV10, from cells of slightly less and more volume with the shape and atoms relaxed, at 0 K", "program": "dft", "known_error": "In our tests of r²SCAN on nine mostly stiff crystals without moments, the gap's dE/d ln V was on average 1.0 eV from the measured one and its dE/dP 7 meV per GPa, though a soft crystal's error per GPa can be many times that."}, "notes": ["Its molecules, chains or layers are only weakly bound to one another, so the modulus, and any slope per GPa, is rough.", "The slopes leave out spin–orbit coupling, which can change them.", "The remaining notes are on the crystal's structure and ground state.", "Without spin–orbit coupling, the gap in r²SCAN+rVV10 of a compound of Pb, Bi or Po can be far wider than the real one, as it is in PbTe and Bi₂Te₃.", "With spin–orbit coupling a gap in r²SCAN+rVV10 is usually too narrow, so it needn't be nearer the real one than the gap without."], "caution": "Some of these results are doubtful; see the notes after them.", "structure": {"cell": {"a": 9.316, "b": 7.007, "c": 9.564, "beta": 113.25}, "sites": [["C", "4e", 0.1294, 0.1148, 0.3689], ["C", "4e", 0.1646, 0.6192, 0.4985], ["C", "4e", 0.223, 0.1039, 0.5392], ["C", "4e", 0.3022, 0.672, 0.4592], ["Bi", "4e", 0.4423, 0.5838, 0.1135], ["H", "4e", 0.0193, 0.1924, 0.3415], ["H", "4e", 0.0811, 0.7365, 0.476], ["H", "4e", 0.0984, 0.5265, 0.8175], ["H", "4e", 0.1003, 0.4972, 0.4318], ["H", "4e", 0.1549, 0.0428, 0.5988], ["H", "4e", 0.1938, 0.1881, 0.3109], ["H", "4e", 0.2023, 0.5802, 0.6185], ["H", "4e", 0.264, 0.2439, 0.5886], ["H", "4e", 0.2654, 0.7175, 0.3409], ["H", "4e", 0.3834, 0.5529, 0.4781]], "relaxed_in": "r²SCAN+rVV10", "starting_structure": "a measured one from the Crystallography Open Database"}, "values": {"gap_slope_with_pressure_meV_per_GPa": -69.1, "gap_slope_with_log_volume_eV": 0.67, "least_direct_gap_slope_with_log_volume_eV": 0.67, "hydrostatic_bulk_modulus_GPa": 9.7}, "ground_state": {"method": "r²SCAN+rVV10", "program": "dft", "energy_above_hull_meV_per_atom": 133, "band_gap_eV": 2.74, "band_gap_with_spin_orbit_eV": 2.46, "magnetic_order": "none"}, "notes_on_the_results": {"notes": ["With 2% less and more volume (steps of 0.02 in ln V), and the shape and atoms relaxed, the pressure changes by +0.21 and −0.18 GPa, which is a bulk modulus of 9.7 GPa. Each 1% of volume changes a by 0.16%, b by 0.41% and c by 0.42%, and the angles too.", "The r²SCAN+rVV10 gap changes by −13 meV when squeezed and by +14 meV when stretched, so dE/d ln V is 0.67 eV and dE/dP is −69.1 meV per GPa.", "The gap stays direct, so the least direct gap has nearly the same slope.", "A slope of under 1 eV in the volume is within the method's error, so even its sign is unsure.", "The remaining notes are on the crystal's structure and ground state.", "Its volume ends 8% smaller than in the measured structure from which it began. The calculation leaves out thermal and zero-point expansion."]}, "run_times": {"this_property": ["r²SCAN+rVV10 relaxation in a fixed cell, 7 runs (60 atoms, 72 k-points): from 14 s (1 step) to 78 s (7 steps) on 16 vCPUs (Intel Xeon), summing to 5.8 min.", "r²SCAN+rVV10 single point with band energies, 3 runs (60 atoms, 24 k-points, bands at 42 k-points): 15 to 28 s each on 16 vCPUs (Intel Xeon), summing to 60 s.", "Together these used 1.8 vCPU-hours."]}}